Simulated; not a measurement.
{"formula": "CaW(PO4)2", "space_group": "C2/m", "property": "Bader charges", "method": {"name": "r²SCAN+U (U = 3 eV on W), with Bader's analysis of the density", "program": "our DFT code", "known_error": "In our tests on over 100 crystals, our DFT code's and VASP's mean charges of an element differed by 0.01 e in the median, and by about 0.3 e at most, in perchlorates, where our DFT code's match a calculation with all the electrons."}, "notes": ["Sites are numbered by element in the order of the structure's list, and are given only where an element's atoms differ by 0.05 e or more.", "A Bader charge is not an oxidation state: in a salt it's usually smaller, and in an alloy it also counts how the atoms share the space.", "Our own script averages the atoms' charges, and gives any maximum of the density on a bond between two like atoms of a non-metal or metalloid to those atoms.", "The values leave out spin–orbit coupling.", "The remaining notes are on the crystal's structure and ground state.", "The gap in r²SCAN+U may be too narrow, but a U on Mo or W can also open a gap in a crystal that is really a metal.", "The magnetic orders were compared without spin–orbit coupling, which is strong on W, and can change which is lowest.", "r²SCAN+U can choose the wrong magnetic order, or give one to a crystal that really has none."], "caution": "The crystal's structure or ground state is in some doubt; see the notes after the results.", "values": {"mean_charges_e": {"Ca": 1.7, "W": 2.63, "P": 3.88, "O": -1.51}, "charges_of_unlike_sites_e": {"O1": -1.46, "O2": -1.56, "O3": -1.51}, "mean_basin_volumes_Å3": {"Ca": 12.6, "W": 11.2, "P": 2.8, "O": 15.2}}, "structure": {"cell": {"a": 7.986, "b": 5.323, "c": 7.121, "beta": 91.7}, "sites": [["Ca", "2a", 0, 0, 0], ["W", "2c", 0, 0, 0.5], ["P", "4i", 0.3624, 0, 0.731], ["O", "4i", 0.2431, 0, 0.5558], ["O", "4i", 0.2803, 0, 0.917], ["O", "8j", 0.0273, 0.2601, 0.2859]], "relaxed_in": "r²SCAN+U (U = 3 eV on W)", "starting_structure": "a guess, made by putting other elements into a known structure and scaling its cell"}, "ground_state": {"method": "r²SCAN+U", "program": "our DFT code", "energy_above_hull_meV_per_atom": 5, "magnetic_order": "antiferromagnetic"}, "notes_on_the_results": {"notes": ["The remaining notes are on the crystal's structure and ground state.", "The lowest calculated mixture of competing phases rests on the fitted energy of W, with which that metal's compounds are usually off by 0.1 eV for each of its atoms, and seldom by over 0.3. Alloys and other metal-rich compounds of W are left out in r²SCAN+U, and one of them might lower the mixture."]}, "run_times": {"this_property": ["Our DFT code, r²SCAN+U single point with Bader charges (24 atoms, 144 k-points, spin-polarised): 49 s on 16 vCPUs (AMD EPYC)."]}}